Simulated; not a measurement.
{"formula": "CePt5Sb", "space_group": "P-1", "property": "electric field gradients and quadrupole couplings", "method": {"name": "r²SCAN", "program": "dft", "known_error": "These runs use the DFT code's usual PAW data, as the ground state did."}, "notes": ["The gradients are for atoms at rest. Vzz is the tensor's principal value of largest size. A coupling is the size of eQVzz/h, for the isotope's tabulated quadrupole moment Q (Stone, IAEA, INDC(NDS)-0833, 2021). A site's number counts its element's sites in the structure's order.", "Spin–orbit coupling is left out, which can move the gradients at and beside Ce, Pt and Sb. In our tests it moved some heavy elements' by next to nothing, and Bi's in Bi₂Se₃ by over half.", "The gradients are those of the magnetic state, whose order, uneven filling of the orbitals or slight distortion can give a site a gradient or an asymmetry that the structure's symmetry forbids. Where it makes a site's atoms differ, the largest is given. An NQR line leaves out the hyperfine field of that order, which would split it.", "The remaining notes are on the crystal's structure and ground state.", "r²SCAN leaves the 4f electron of trivalent Ce at the Fermi level, which can make an insulator a metal. A partly filled 4f shell has several states in r²SCAN, and a calculation can end in one that is up to 0.1 eV per atom above the lowest.", "r²SCAN can give a metal moments that are too large, or that the real one lacks, and can choose the wrong order."], "caution": "Some of these results are doubtful; see the notes after them.", "values": {"sites": {"Ce1": {"Vzz_1e21_V_per_m2": null}, "Ce2": {"Vzz_1e21_V_per_m2": null}, "Pt1": {"Vzz_1e21_V_per_m2": -15.7, "asymmetry": 0.11, "Vzz_axis": "at 88° to its shortest bond (to Sb)"}, "Pt2": {"Vzz_1e21_V_per_m2": -16.7, "asymmetry": 0.2, "Vzz_axis": "at 88° to its shortest bond (to Sb)"}, "Pt3": {"Vzz_1e21_V_per_m2": -15.5, "asymmetry": 0.34, "Vzz_axis": "at 36° to its shortest bond (to Pt)"}, "Pt4": {"Vzz_1e21_V_per_m2": -26.4, "asymmetry": 0.29, "Vzz_axis": "towards a neighbouring Sb"}, "Pt5": {"Vzz_1e21_V_per_m2": -15.8, "asymmetry": 0.17, "Vzz_axis": "at 90° to its shortest bond (to Sb)"}, "Sb": {"Vzz_1e21_V_per_m2": -25.1, "asymmetry": 0.05, "isotope": "121Sb", "quadrupole_coupling_size_MHz": 330, "highest_NQR_line_MHz": 98.8}}}, "structure": {"cell": {"a": 5.363, "b": 5.371, "c": 10.805, "alpha": 103.39, "beta": 90.86, "gamma": 119.68}, "sites": [["Ce", "1a", 0, 0, 0], ["Ce", "1f", 0.5, 0, 0.5], ["Pt", "2i", 0.0184, 0.1391, 0.721], ["Pt", "2i", 0.125, 0.6949, 0.7238], ["Pt", "2i", 0.1588, 0.3309, 0.498], ["Pt", "2i", 0.33, 0.6175, 0.9404], ["Pt", "2i", 0.4256, 0.4116, 0.2834], ["Sb", "2i", 0.3955, 0.7947, 0.1833]], "relaxed_in": "r²SCAN", "starting_structure": "a measured one from the Crystallography Open Database"}, "ground_state": {"method": "r²SCAN", "program": "dft", "energy_above_hull_meV_per_atom": 0, "magnetic_order": "antiferromagnetic", "kind_of_order_is_decided_in_this_method": false}, "notes_on_the_results": {"notes": ["In 10²¹ V/m², Vzz comes out as −2.81 (asymmetry 0.82) at Ce1 and +6.65 (asymmetry 0.16) at Ce2. That isn't given as a value, since the f shell may be partly filled, and this calculation can't be relied on for which of its orbitals are filled.", "By Löwdin's projections in the DFT code, Pt2's d orbitals hold 8.98 electrons, and dxy + dx²−y² − (dxz + dyz)/2 − dz² is +0.09, with z along the axis of Vzz; Pt4's d orbitals hold 9.06 electrons, and dxy + dx²−y² − (dxz + dyz)/2 − dz² is +0.15, with z along the axis of Vzz; Pt5's d orbitals hold 8.99 electrons, and dxy + dx²−y² − (dxz + dyz)/2 − dz² is +0.10, with z along the axis of Vzz. These counts move charge from anions to cations, so they compare only between sites with like neighbours, and to about 0.03 electron. A positive imbalance makes Vzz more positive, but uneven p orbitals, which aren't counted, often outweigh it.", "The gradient at Pt1, Pt2, Pt3, Pt4 and Pt5 is what is left of large parts that cancel.", "At Sb, a coarser mesh of k-points may change the gradient by up to a quarter, or by 0.04 × 10²¹ V/m² where it is small.", "We haven't compared a gradient at Pt1, Pt2, Pt3, Pt4 and Pt5 with measurement, so the known error doesn't cover it.", "Where the asymmetry is near 1, Vzz's sign and axis say little.", "The remaining notes are on the crystal's structure and ground state.", "The crystal's relaxation began in space group R-3 with 14 atoms in the primitive cell, and didn't keep that symmetry.", "The magnetic order is undecided, since the lowest states are too close to rank with confidence."]}, "run_times": {"this_property": ["r²SCAN single point with electric field gradients (28 atoms, 200 k-points, spin-polarised): 8.3 min on 16 vCPUs (Intel Xeon).", "r²SCAN single point with electric field gradients on a coarser k-mesh as a check (28 atoms, 112 k-points, spin-polarised): 5.4 min on 16 vCPUs (Intel Xeon).", "r²SCAN single point, with its SCF unconverged (28 atoms, 192 k-points, spin-polarised): 15 min on 16 vCPUs (AMD EPYC).", "r²SCAN single point (28 atoms, 192 k-points, spin-polarised): 55 min on 32 vCPUs (Intel Xeon).", "Together these used 37 vCPU-hours."]}}